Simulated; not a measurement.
{"step": "Ru(dmbd)* → Ru* + dmbd*", "abbreviations": {"dmbd": "2,3-dimethylbutadiene, C6H10"}, "face": "CsCl-type RuSi(110)", "about": "Part of a network of reactions for the thermal atomic layer deposition of RuSi on itself. The slab was cut from the crystal at rev-vdW-DF2's lattice (a = 2.931 Å), and is 6.3 Å thick, with its lowest 50% of atoms held and Ru and Si outermost. In rev-vdW-DF2 it had the lowest surface energy of 8 endings of 5 low-index faces that aren't polar, each in its smallest cell, at chemical potentials midway between those of the film's equilibria with its two neighbouring solids. In rev-vdW-DF2's tests of this slab with Cl, CO and an adatom, a finer k-mesh than the energies' moved an energy of adsorption by up to 0.03 eV (1.5%), a wider cell (where the site was the same) by 0.02 eV (1.1%), and more held layers by 0.04 eV (2.2%), where the percentages are of those energies' mean size. The film is taken to be this form of the crystal, though it may grow in another, or be amorphous.", "method": "Plane-wave PAW DFT in our DFT code. rev-vdW-DF2 made the structures and vibrations, from starts that learned potentials proposed, and r²SCAN+rVV10, optB88-vdW and RPBE are single points on those structures. optB88-vdW is close kin to rev-vdW-DF2, so their agreement shows little, and RPBE has no dispersion, so it binds large fragments too weakly. A star marks what is adsorbed. Each fragment is alone in its cell on a clean face, where a film that grows is crowded and rough. Energies are electronic, with no zero-point energy unless they say so. The slab is Ru32Si32, with its lowest 32 atoms held, in a cell of 0.97 nm² by 25 Å, with a dipole correction. Its k-mesh is 2×2 shifted for structures and 3×3 for energies, which are extrapolated from a Gaussian smearing of 0.2 eV. Each energy had a search for lower electronic states. rev-vdW-DF2's also tested for a magnet, and the other methods have spin only where it found one. Wavenumbers are with the slab held still, so by the reduced mass the stretch of a bond to one of its atoms is too low, by up to about half where that atom is much the lighter. Reactants and products are each at their lowest found, and apart, from runs that aren't among those timed here. Atoms count as bonded within 1.22 times the sum of their covalent radii plus 0.1 Å, and hollows of different stacking aren't told apart.", "search": "The learned potential PET-MAD began 64 scans, and refined the lowest. Another learned potential climbed from 32 copies of the lowest tops. DFT tried 3 of the lowest paths, and a lower one may exist. Moves between sites and conformers are taken to be faster than the step. One calculator jumped between all these structures, which is the likely cause of any warning on its trajectory's energy.", "known_errors": ["Against 15 barriers of small molecules on Ru, Rh, Ir and NiAl, derived from measurements (three are those of functionals that match molecular beams, one of them RPBE), the mean absolute error was 0.41 eV (46% of the mean size) in rev-vdW-DF2, 0.50 (55%) in r²SCAN+rVV10, 0.35 (39%) in optB88-vdW and 0.16 (18%) in RPBE. On average rev-vdW-DF2 put the 7 from the gas 0.56 eV (77%) too low, the 5 splittings on the surface 0.29 eV (31%) too low and the 3 recombinations 0.28 eV (22%) too high. In rev-vdW-DF2, 29 differences between them of over 0.2 eV (0.87 on average) were 58% off, and 86% had the right sign. So rev-vdW-DF2 missed our pass mark (0.2 eV and 25%, with differences under 50% off and 85% right in sign). RPBE met it. Trends between faces are barely tested. No measured case had a halogen, a precursor or a large ligand, or was on Mo or a silicide.", "In all 26 whole reactions that were checked against tabulated enthalpies (of metal halides, carbonyls and RuO₄), all four methods put the way from the gaseous precursor to the film too far uphill, by a mean 1.6 to 1.9 eV a molecule (47% to 57% of the mean size). Their spread doesn't show this error, and how it's shared among the steps is unknown.", "A random 162 steps were searched again on PET-MAD alone, about three times as hard and from another seed. In rev-vdW-DF2 its top was over 0.1 eV lower (about 14% of a typical barrier) in 24, and that much higher in 11. Only 10 of the lower ones were converged saddles that lead to the products, and those were at most 0.5 eV lower.", "As a test of the program alone, VASP made r²SCAN+rVV10 single points on the same structures for 1099 steps of smaller fragments without spin. Its barriers differed from our DFT code's by a mean 0.004 eV (0.6% of their mean size), and by at most 0.03."], "outcome": "The top is a saddle that was converged on DFT's forces, with a negative curvature along its mode. DFT relaxations from its two sides gave the structures before and after it. Those could stop at 0.05 eV/Å, so either may be a shelf and no true minimum. It's the highest point of a path of several stages, not all of which DFT followed. The saddle's mode hardly changes the reacting Ru–C distance, so it's mainly another motion, such as a turn, a slide or an approach to the slab.", "top_above_the_reactants_eV": {"rev-vdW-DF2": 1.98, "r²SCAN+rVV10": 1.96, "optB88-vdW": 1.91, "RPBE": 2.24, "range": "0.33 eV, 16% of their mean size (0.07 eV without RPBE)"}, "reaction_energy_eV": {"rev-vdW-DF2": 1.11, "r²SCAN+rVV10": 1.05, "optB88-vdW": 1.18, "RPBE": 1.52, "range": "0.47 eV, 39% of their mean size (0.13 eV without RPBE)", "signs": "agree"}, "rates": {"about": "By transition-state theory, at kT/h over the highest in free energy of the top and the two sides, with no tunnelling, diffusion or count of equivalent paths. Where two fragments meet, a constant is per site, and is to be multiplied by both coverages. The adsorbate's atoms vibrate harmonically on a rigid slab, with imaginary modes and those under 50 cm⁻¹ raised to that, which understates the entropy of what is loosely bound.", "°C": [200, 300, 400], "forward": {"rev-vdW-DF2_zero_point_change_to_the_top_eV": -0.08, "rev-vdW-DF2_prefactor_over_the_top_at_300_°C_per_s": "7.7e+12", "log10_rate_constant_per_s": {"rev-vdW-DF2": [-7.4, -3.8, -1.3], "r²SCAN+rVV10": [-7.2, -3.6, -1.1], "optB88-vdW": [-6.7, -3.2, -0.8], "RPBE": [-10.3, -6.2, -3.3], "range": [3.6, 3.0, 2.5], "range_without_RPBE": [0.7, 0.6, 0.5]}}, "backward": {"rev-vdW-DF2_zero_point_change_to_the_top_eV": -0.09, "rev-vdW-DF2_prefactor_over_the_top_at_300_°C_per_s": "6.3e+13", "log10_rate_constant_per_s": {"rev-vdW-DF2": [5.5, 7.0, 8.1], "r²SCAN+rVV10": [5.1, 6.7, 7.8], "optB88-vdW": [7.0, 8.2, 9.1], "RPBE": [7.0, 8.3, 9.2], "range": [1.9, 1.6, 1.4], "range_without_RPBE": [1.9, 1.5, 1.3]}}}, "in_rev-vdW-DF2": {"apart": {"Ru(dmbd)*": "Ru to 2 Ru and 2 Si", "Ru*": "Ru to 2 Ru and 2 Si", "dmbd*": "C to 1 Ru (×4)"}, "along_the_path": {"before": {"eV_against_the_top_on_the_structures_mesh": -1.11, "parting_Ru1–C11_Å": 2.12, "bonded": "Ru to 2 Ru and 2 Si; C to 1 Ru"}, "top": {"eV_against_the_top_on_the_structures_mesh": 0.0, "parting_Ru1–C11_Å": 3.38, "bonded": "Ru to 2 Ru and 2 Si; C to 1 Ru"}, "after": {"eV_against_the_top_on_the_structures_mesh": -0.11, "parting_Ru1–C11_Å": 3.42, "bonded": "Ru to 2 Ru and 2 Si; C to 1 Ru (×2)"}}, "at_the_top": {"bonds_to_the_slab_Å": {"Ru1–Si(s)": [2.24, 2.29], "Ru1–Ru(s)": [2.56, 2.75], "C2–Ru(s)": [2.39]}, "own_bonds_Å": {"C2–C5": 1.41, "C5–C6": 1.5, "C5–C10": 1.44, "C10–C11": 1.39, "C10–C14": 1.51}, "bader_charge_e": -0.81, "bader_charges_e": {"Ru1": -0.7, "C2": -0.14, "C5": -0.01, "C6": 0.01, "C10": -0.01, "C11": -0.1, "C14": 0.02}, "work_function_eV": {"clean": 5.14, "with_it": 4.14}, "d_band_centre_of_the_bonded_atoms_when_clean_eV": -1.33, "moment_of_the_cell_μB": 0.92, "largest_move_of_a_slab_atom_Å": 0.39, "wavenumbers_cm-1": "33i 61 79 83 103 127 134 153 165 193 198 248 303 366 409 461 466 534 645 687 726 748 833 893 954 977 985 997 1008 1172 1245 1324 1336 1349 1358 1405 1414 1427 1438 1450 1494 2871 2920 2927 2954 2970 2973 3017 3025 3063 3104", "structure_Å": "Ru1 0.00 0.00 1.49; C2 0.03 -3.40 2.33; H3 0.95 -3.95 2.56; H4 0.17 -2.31 2.40; C5 -1.17 -3.96 2.81; C6 -1.16 -5.41 3.19; H7 -1.85 -6.02 2.57; H8 -0.16 -5.85 3.09; H9 -1.49 -5.54 4.24; C10 -2.41 -3.24 2.94; C11 -2.54 -1.88 2.67; H12 -1.66 -1.23 2.62; H13 -3.49 -1.37 2.86; C14 -3.65 -3.99 3.35; H15 -3.79 -4.92 2.77; H16 -4.55 -3.38 3.22; H17 -3.58 -4.28 4.42; Si(s) -0.82 -1.45 -0.08; Si(s) 1.15 1.33 0.10; Ru(s) -1.68 1.10 -0.10; Ru(s) 1.80 -1.32 -0.12; Ru(s) 0.06 -3.74 -0.03"}}, "run_times": ["a search for a fragment's poses with the learned potential PET-MAD (81 atoms): 571 s on 16 vCPUs (AMD EPYC).", "a search for a step's saddles with the learned potential PET-MAD (81 atoms): 4,308 s on 16 vCPUs (Intel Xeon).", "rev-vdW-DF2 search for a saddle and its ends in our DFT code, with the learned potential PET-MAD choosing the steps, 2 runs (81 atoms): 1,098 to 15,048 s each on 16 vCPUs (AMD EPYC, Intel Xeon).", "rev-vdW-DF2 relaxation of a slab in our DFT code (64 atoms): 22 s on 16 vCPUs (AMD EPYC).", "rev-vdW-DF2 single point on a slab in our DFT code, with a search for lower electronic states, 3 runs (64 to 81 atoms): 13 to 208 s each on 16 vCPUs (AMD EPYC).", "r²SCAN+rVV10 single point on a slab in our DFT code, with a search for lower electronic states, 2 runs (64 to 81 atoms): 79 to 343 s each on 16 vCPUs (AMD EPYC, Intel Xeon).", "optB88-vdW single point on a slab in our DFT code, with a search for lower electronic states, 2 runs (64 to 81 atoms): 22 to 831 s each on 16 vCPUs (AMD EPYC, Intel Xeon).", "RPBE single point on a slab in our DFT code, with a search for lower electronic states, 2 runs (64 to 81 atoms): 19 to 144 s each on 16 vCPUs (AMD EPYC).", "searches for saddles and their ends with a learned potential, and not DFT (81 atoms): 31 s on one shared H100.", "rev-vdW-DF2 force constants of an adsorbate by finite differences in our DFT code, 3 runs (81 atoms): 480 to 1,216 s each on 16 vCPUs (AMD EPYC, Intel Xeon)."]}